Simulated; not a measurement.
{"formula": "Zr5AlSb3", "space_group": "P6_3/mcm", "property": "shifts of the vibrations at Γ with pressure", "method": {"name": "harmonic modes at Γ, from force constants by perturbation theory in r²SCAN, in cells with 2% less and more volume, with the shape and atoms relaxed", "program": "The DFT code, with our own scripts for the modes and their slopes", "known_error": "In our only test on a metal, Sb, the slope was nearly twice the measured one, while in 14 insulators without moments, half of 62 measured slopes, all under 10 cm⁻¹ per GPa, were met within 0.4."}, "notes": ["A Grüneisen parameter is −d ln ν/d ln V, and a slope is that times the frequency over the bulk modulus, both at zero pressure and 0 K.", "In our tests, two codes' Grüneisen parameters differed by up to 0.15 for lines above 170 cm⁻¹, and mostly by up to 0.4 for those from 90 to 150, and none under 90 was compared. For a line near 90 cm⁻¹ that pressure softens fast, they were −5.9 and −4.4.", "In our tests on 20 non-magnetic metals in r²SCAN, 1.5 times the k-points along each axis changed the highest line's Grüneisen parameter by 3% or less in 18, and by 10 and 14% in the other two.", "The k-points can move a metal's low modes far: in our tests a denser mesh raised one by half in one metal, and made a large imaginary one real in another.", "The values leave out spin–orbit coupling."], "caution": "Some of these results are doubtful; see the notes after them.", "values": {"highest_mode_slope_cm-1_per_GPa": 3.6, "highest_mode_gruneisen_parameter": 1.2, "least_gruneisen_parameter_of_modes_from_50_cm-1": 0.8, "modes": [{"frequency_cm-1": 81, "symmetry": "E2u", "allowed_in": "neither Raman nor infrared", "gruneisen_parameter": 1.2, "slope_cm-1_per_GPa": 0.8, "kinetic_energy_and_motion": "Sb 64%, Zr 34%"}, {"frequency_cm-1": 83, "symmetry": "B1u", "allowed_in": "neither Raman nor infrared", "gruneisen_parameter": 2.0, "slope_cm-1_per_GPa": 1.4, "kinetic_energy_and_motion": "Sb 49%, Zr 46%"}, {"frequency_cm-1": 89, "symmetry": "A2g", "allowed_in": "neither Raman nor infrared", "gruneisen_parameter": 2.4, "slope_cm-1_per_GPa": 1.8, "kinetic_energy_and_motion": "Zr 58%, Sb 42%"}, {"frequency_cm-1": 94, "symmetry": "E2g", "allowed_in": "Raman", "gruneisen_parameter": 1.8, "slope_cm-1_per_GPa": 1.4, "kinetic_energy_and_motion": "Sb 51%, Zr 49%"}, {"frequency_cm-1": 106, "symmetry": "E1g", "allowed_in": "Raman", "gruneisen_parameter": 0.8, "slope_cm-1_per_GPa": 0.7, "kinetic_energy_and_motion": "Sb 73%, Zr 27%"}, {"frequency_cm-1": 109, "symmetry": "E1u", "allowed_in": "infrared", "gruneisen_parameter": 1.8, "slope_cm-1_per_GPa": 1.7, "kinetic_energy_and_motion": "Zr 49%, Sb 44%"}, {"frequency_cm-1": 118, "symmetry": "B2g", "allowed_in": "neither Raman nor infrared", "gruneisen_parameter": 1.1, "slope_cm-1_per_GPa": 1.1, "kinetic_energy_and_motion": "Sb 60%, Zr 40%"}, {"frequency_cm-1": 119, "symmetry": "B2u", "allowed_in": "neither Raman nor infrared", "gruneisen_parameter": 1.7, "slope_cm-1_per_GPa": 1.7, "kinetic_energy_and_motion": "Zr 57%, Sb 43%"}, {"frequency_cm-1": 121, "symmetry": "B1g", "allowed_in": "neither Raman nor infrared", "gruneisen_parameter": 2.0, "slope_cm-1_per_GPa": 2.0, "kinetic_energy_and_motion": "Zr 100%"}, {"frequency_cm-1": 131, "symmetry": "A1g", "allowed_in": "Raman", "gruneisen_parameter": 1.3, "slope_cm-1_per_GPa": 1.5, "kinetic_energy_and_motion": "Sb 74%, Zr 26%"}, {"frequency_cm-1": 133, "symmetry": "A2u", "allowed_in": "infrared", "gruneisen_parameter": 1.9, "slope_cm-1_per_GPa": 2.2, "kinetic_energy_and_motion": "Zr 95%"}, {"frequency_cm-1": 137, "symmetry": "E2g", "allowed_in": "Raman", "gruneisen_parameter": 1.6, "slope_cm-1_per_GPa": 1.9, "kinetic_energy_and_motion": "Sb 60%, Zr 40%"}, {"frequency_cm-1": 140, "symmetry": "E1u", "allowed_in": "infrared", "gruneisen_parameter": 1.7, "slope_cm-1_per_GPa": 2.1, "kinetic_energy_and_motion": "Zr 79%, Sb 16%"}, {"frequency_cm-1": 140, "symmetry": "A2u", "allowed_in": "infrared", "gruneisen_parameter": 2.2, "slope_cm-1_per_GPa": 2.6, "kinetic_energy_and_motion": "Sb 57%, Zr 39%; stretches Zr–Sb"}, {"frequency_cm-1": 148, "symmetry": "E2u", "allowed_in": "neither Raman nor infrared", "gruneisen_parameter": 1.8, "slope_cm-1_per_GPa": 2.3, "kinetic_energy_and_motion": "Zr 88%; stretches Zr–Sb"}, {"frequency_cm-1": 160, "symmetry": "E1g", "allowed_in": "Raman", "gruneisen_parameter": 1.8, "slope_cm-1_per_GPa": 2.4, "kinetic_energy_and_motion": "Zr 98%"}, {"frequency_cm-1": 165, "symmetry": "E2g", "allowed_in": "Raman", "gruneisen_parameter": 2.3, "slope_cm-1_per_GPa": 3.2, "kinetic_energy_and_motion": "Zr 60%, Sb 40%; stretches Zr–Sb"}, {"frequency_cm-1": 168, "symmetry": "E2u", "allowed_in": "neither Raman nor infrared", "gruneisen_parameter": 2.0, "slope_cm-1_per_GPa": 2.8, "kinetic_energy_and_motion": "Zr 72%, Sb 26%; stretches Zr–Sb"}, {"frequency_cm-1": 173, "symmetry": "B2g", "allowed_in": "neither Raman nor infrared", "gruneisen_parameter": 2.21, "slope_cm-1_per_GPa": 3.2, "kinetic_energy_and_motion": "Zr 60%, Sb 40%; stretches Zr–Sb"}, {"frequency_cm-1": 173, "symmetry": "A2g", "allowed_in": "neither Raman nor infrared", "gruneisen_parameter": 2.05, "slope_cm-1_per_GPa": 3.0, "kinetic_energy_and_motion": "Sb 53%, Zr 47%; stretches Zr–Sb"}, {"frequency_cm-1": 174, "symmetry": "B1u", "allowed_in": "neither Raman nor infrared", "gruneisen_parameter": 1.82, "slope_cm-1_per_GPa": 2.7, "kinetic_energy_and_motion": "Sb 49%, Zr 37%; stretches Zr–Sb"}, {"frequency_cm-1": 176, "symmetry": "E2g", "allowed_in": "Raman", "gruneisen_parameter": 1.77, "slope_cm-1_per_GPa": 2.6, "kinetic_energy_and_motion": "Zr 76%, Sb 24%"}, {"frequency_cm-1": 178, "symmetry": "B2u", "allowed_in": "neither Raman nor infrared", "gruneisen_parameter": 2.26, "slope_cm-1_per_GPa": 3.4, "kinetic_energy_and_motion": "Sb 57%, Zr 43%; stretches Zr–Sb"}, {"frequency_cm-1": 184, "symmetry": "E1u", "allowed_in": "infrared", "gruneisen_parameter": 1.9, "slope_cm-1_per_GPa": 3.0, "kinetic_energy_and_motion": "Zr 54%, Sb 44%; stretches Zr–Sb"}, {"frequency_cm-1": 191, "symmetry": "E1g", "allowed_in": "Raman", "gruneisen_parameter": 1.94, "slope_cm-1_per_GPa": 3.2, "kinetic_energy_and_motion": "Zr 75%, Sb 25%; stretches Zr–Sb"}, {"frequency_cm-1": 192, "symmetry": "E1u", "allowed_in": "infrared", "gruneisen_parameter": 1.89, "slope_cm-1_per_GPa": 3.1, "kinetic_energy_and_motion": "Sb 53%, Zr 46%; stretches Zr–Sb"}, {"frequency_cm-1": 202, "symmetry": "E2g", "allowed_in": "Raman", "gruneisen_parameter": 1.82, "slope_cm-1_per_GPa": 3.1, "kinetic_energy_and_motion": "Zr 74%, Sb 26%; stretches Zr–Sb"}, {"frequency_cm-1": 206, "symmetry": "A1g", "allowed_in": "Raman", "gruneisen_parameter": 1.68, "slope_cm-1_per_GPa": 2.9, "kinetic_energy_and_motion": "Zr 74%, Sb 26%; stretches Zr–Sb"}, {"frequency_cm-1": 260, "symmetry": "B1u", "allowed_in": "neither Raman nor infrared", "gruneisen_parameter": 1.58, "slope_cm-1_per_GPa": 3.5, "kinetic_energy_and_motion": "Zr 99%"}, {"frequency_cm-1": 261, "symmetry": "A2g", "allowed_in": "neither Raman nor infrared", "gruneisen_parameter": 1.58, "slope_cm-1_per_GPa": 3.5, "kinetic_energy_and_motion": "Zr 95%"}, {"frequency_cm-1": 292, "symmetry": "A2u", "allowed_in": "infrared", "gruneisen_parameter": 1.18, "slope_cm-1_per_GPa": 2.9, "kinetic_energy_and_motion": "Al 88%"}, {"frequency_cm-1": 322, "symmetry": "E2u", "allowed_in": "neither Raman nor infrared", "gruneisen_parameter": 1.21, "slope_cm-1_per_GPa": 3.3, "kinetic_energy_and_motion": "Al 93%"}, {"frequency_cm-1": 337, "symmetry": "B1u", "allowed_in": "neither Raman nor infrared", "gruneisen_parameter": 1.57, "slope_cm-1_per_GPa": 4.5, "kinetic_energy_and_motion": "Al 80%, Zr 18%"}, {"frequency_cm-1": 350, "symmetry": "E1u", "allowed_in": "infrared", "gruneisen_parameter": 1.2, "slope_cm-1_per_GPa": 3.6, "kinetic_energy_and_motion": "Al 82%, Zr 18%"}], "bulk_modulus_GPa": 117, "percent_change_of_axes_for_1_percent_of_volume": {"a": 0.34, "c": 0.33}}, "structure": {"cell": {"a": 8.691, "c": 5.842}, "sites": [["Zr", "4d", "1/3", "2/3", 0], ["Zr", "6g", 0.2702, 0, 0.25], ["Al", "2b", 0, 0, 0], ["Sb", "6g", 0.6124, 0, 0.25]], "relaxed_in": "r²SCAN", "starting_structure": "a calculated one from the Materials Project"}, "ground_state": {"method": "r²SCAN", "program": "dft", "energy_above_hull_meV_per_atom": 0, "magnetic_order": "none"}, "notes_on_the_results": {"notes": ["If it's really a metal, free electrons largely hide the infrared lines.", "A separate calculation of its harmonic spectrum, by frozen waves, found no imaginary mode at its own wavevectors."]}, "run_times": {"this_property": ["r²SCAN relaxation in a fixed cell, 5 runs (18 atoms, 324 k-points): from 11 s (2 steps) to 23 s (3 steps) on 16 vCPUs (AMD EPYC), summing to 73 s.", "r²SCAN DFPT Γ-point phonons with their ground state, 3 runs (18 atoms, 324 k-points): 27 to 30 min each on 16 vCPUs (AMD EPYC), summing to 85 min.", "Together these used 23 vCPU-hours."]}}